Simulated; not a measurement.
{"formula": "LiPrO2", "space_group": "P2_1/c", "property": "point defect", "of": {"defect": "N on O's site", "site": ["O", "4e", 0.4084, 0.2386, 0.9838]}, "method": {"name": "r²SCAN supercell at one k-point, searched from several starting structures in PBEsol, relaxed in VASP, given its energies by single points in our DFT code, corrected for its size, and set against HSE06's band edges", "program": "VASP 6.6.1 for the supercells' structures, with our DFT code for their energies, our DFT code for the band edges and the permittivity, and pydefect 0.10.1 for the correction", "known_error": "Twenty-four acceptors' levels were 0.26 eV from measured ones on average, and mostly too deep; formation energies were 0.5 eV off for Schottky and Frenkel pairs, nearly all in halides, and a like calculation of neutral oxygen vacancies was 0.8 eV off. All those tests but the oxygen vacancies' had VASP's energies for the supercells, and not our DFT code's. The cells weren't relaxed again in our DFT code, which would usually change the energies only slightly. A capture's relaxation and emission peak are more sensitive to that."}, "notes": ["Aligned by the mean electrostatic potential, HSE06's valence-band top lies 0.74 eV below r²SCAN's, and its conduction-band bottom 0.22 eV above r²SCAN's, whose gap is 3.99 eV with the supercell's settings. The 4f electrons of Pr are held in the core, so any band edge, level or trapping that they would bring is left out. Unless it is said below, a deep level stays put while those edges move, so its depth changes by that edge's shift.", "The competing phases have Pr only as trivalent, so a real phase with another valence could raise the defect's least cost.", "A real Pr ion may take a hole itself, and turn tetravalent, so a state or level that has holes on other atoms may not be real.", "Each charge's spin was chosen at a k-point that splits degenerate levels, and in PBEsol unless another came close there, so a higher one may be the true one. Only the nearest neighbours are listed, so longer bonds may be left out. HSE06 often makes so wide a gap too narrow, by a few tenths of an eV or, in the widest, by over 2 eV, so levels may lie further from one edge or both than is given, and one just inside the true gap may be missed. The edges' error also passes into the formation energies of charged states, and of those with a shallow or localised carrier.", "The remaining notes are on the crystal's structure and ground state.", "Pr is calculated as trivalent, with its 4f electrons held in the core, so their moment and levels are left out. Its PAW file is pslibrary's, regenerated with an added f projector that was set by agreement with VASP.", "Pr's filled 4f level can really lie above the anions' bands, and narrow the gap greatly.", "The gap in r²SCAN is usually too narrow, unless a real 4f level lies inside it."], "caution": "The crystal's structure or ground state is in some doubt; see the notes after the results.", "values": {"host_band_gap_eV": 4.96, "stable_charges": null, "transition_levels": [{"charges": "+3/+2", "above_valence_band_eV": null, "below_conduction_band_eV": null}, {"charges": "+2/0", "above_valence_band_eV": null, "below_conduction_band_eV": null}, {"charges": "0/-1", "above_valence_band_eV": 2.0, "below_conduction_band_eV": 2.96}], "formation_energy_with_fermi_level_at_valence_band_top_eV": {"+3": null, "+2": null, "+1": null, "0": 1.89, "-1": 3.9}, "formation_energy_with_fermi_level_in_mid_gap_eV": 1.42, "growth_for_these_energies": {"favours_the_defect": "most", "chemical_potentials_from_elements_at_0_K_eV": {"N": -1.03, "O": -4.61}, "in_equilibrium_with": ["N₂ gas at 1000 K and 1 bar", "solid Li₂O from the Materials Project", "solid Pr₆ON₅ from Alexandria"]}, "unpaired_electrons": {"+3": null, "+2": null, "0": 1, "-1": 0}, "capture_of_a_carrier": {"charge_before": 0, "captures": "electron", "zero_phonon_line_eV": 2.95, "relaxation_energy_eV": 0.97, "mean_phonon_energy_meV": 48, "huang_rhys_factor": 20.1, "classical_barrier_to_nonradiative_capture_eV": 1.02, "emission_peak_if_radiative_eV": 1.99, "emission_width_at_300_K_eV": 0.59}}, "structure": {"cell": {"a": 5.813, "b": 6.146, "c": 5.827, "beta": 102.26}, "sites": [["Li", "4e", 0.1638, 0.1418, 0.1888], ["Pr", "4e", 0.2989, 0.57, 0.1984], ["O", "4e", 0.0733, 0.6305, 0.7961], ["O", "4e", 0.4084, 0.2386, 0.9838]], "relaxed_in": "r²SCAN", "starting_structure": "a calculated one from the Materials Project"}, "ground_state": {"method": "r²SCAN", "program": "our DFT code", "energy_above_hull_meV_per_atom": 0, "magnetic_order_without_4f_moments": "none"}, "notes_on_the_results": {"notes": ["Charges from +3 to −1 were calculated, in a supercell of 64 atoms whose images lie 9.5 Å apart. There, at one mean-value k-point, away from Γ, VASP relaxed 21 defect structures with PBEsol, and then, with r²SCAN, the best at each charge that the defect held. A relaxation stops, often at its first step in the second functional, once it is predicted to gain under 4 meV more in the first or 8 meV in the second, and that gain is counted. One that runs out of steps may have up to 50 meV left. The size correction (after Kumagai and Oba) uses a static permittivity of 15.1 to 19.5 by axis. Of two sites it is on the one that is lowest at a charge of −1, by 0.13 eV in PBEsol. Its other charges were started only there, and on another site its levels may differ.", "The formation energies and levels are from single points in our DFT code with r²SCAN, at the same k-point, on the structures that VASP relaxed: the perfect cell's and the defect's at charges of +3, +2, +1, 0 and −1. The elements' energies are our DFT code's too, as the chemical potentials are. The structures, the spins, the orbitals that decide which states count and the relaxation that follows a capture are VASP's. So are r²SCAN's own gap and band edges above, and the energy by which the perfect crystal traps a carrier, which therefore compares only roughly with the energies here. Our DFT code holds the 4f electrons of Pr in the core too, with an f projector that was set by agreement with VASP.", "At a charge of −1, it has 2 Li at 2.12 to 2.16 Å and 4 Pr at 2.40 to 2.50 Å, where O had 2 Li at 2.12 Å and 4 Pr at 2.46 to 2.54 Å. At a charge of 0, with one unpaired electron and 71% of the atoms' spin on one N, it has 2 Li at 2.12 to 2.53 Å and 4 Pr at 2.44 to 2.56 Å, where O had 2 Li at 2.12 Å and 4 Pr at 2.46 to 2.54 Å. At a charge of +2, with one unpaired electron and 64% of the atoms' spin on one N, it has 1 O at 1.39 Å and 2 Pr at 2.53 to 2.57 Å, where O had 2 Li at 2.12 Å and 4 Pr at 2.46 to 2.54 Å (of which 2 Li are now 2.44 to 2.57 Å away and 2 Pr are now 2.68 to 2.75 Å away), and lies 0.3 Å off the site, and one O atom has moved 1.2 Å towards the defect's site. At a charge of +3, with two unpaired electrons and 86% of the atoms' spin on one N and one O, it has 1 O at 1.28 Å and 1 Pr at 2.70 Å, where O had 2 Li at 2.12 Å and 4 Pr at 2.46 to 2.54 Å (of which 2 Li are now 2.39 to 2.61 Å away and 3 Pr are now 2.73 to 2.76 Å away), and one O atom has moved 1.4 Å towards the defect's site.", "At a charge of 0 the defect can capture an electron from the conduction-band bottom, which frees 2.95 eV. The atoms then move, by 2.2 amu^½ Å in mass-weighted distance, and give 0.97 eV to phonons, so the emission peaks at 1.99 eV. Of that relaxation, 0.38 eV is the correction for the cell's size, mostly for the ions' polarisation beyond it. The motion and its forces are only those within the cell. By the forces that set off that motion, the phonons' mean energy is 48 meV, and so the Huang–Rhys factor is 20. That makes the band 0.51 eV wide at half its height in the cold, and 0.59 eV at 300 K. The two states' parabolas cross 1.0 eV up, which is the classical barrier to capture without light. Any error in HSE06's gap passes into these energies. Stiff modes rule the phonons' mean energy, so the Huang–Rhys factor is a lower bound. The electron is taken from its band's edge, though by this method it first traps itself in this crystal, by perhaps 0.24 eV, which would lower the zero-phonon line by as much. In our tests in GaN, this method's emission peaks were 0.15 to 0.9 eV too low.", "N₂ and O₂ are taken as no richer than at 1000 K and 1 bar, and all else is at 0 K. With the Fermi level near enough to the valence-band top, or less than 1.06 eV below the conduction-band bottom, its energy is below zero, so it would form until it had pushed the Fermi level back.", "With two or more holes, this defect may have a lower structure than the search found, since the atoms around it can then bond or move in more ways than were tried. So the values that this is likeliest to change aren't given, and the others are for the structures that were found.", "The remaining notes are on the crystal's structure and ground state.", "Learned potentials relaxed some other structures of this formula and put them higher, and DFT didn't calculate them, so one may still be lower."]}, "run_times": {"this_property": ["Our DFT code, r²SCAN single point (16 atoms, 48 k-points): 10 s on 4 vCPUs (AMD EPYC).", "Our DFT code, HSE06 single point with band energies (16 atoms, 30 k-points, bands at 3 k-points): 73 s on 16 vCPUs (AMD EPYC).", "Our DFT code, r²SCAN single point with band energies (16 atoms, 90 k-points, bands at 4 k-points): 12 s on 4 vCPUs (AMD EPYC).", "Our DFT code, r²SCAN DFPT Γ-point phonons, permittivity and Born charges with their ground state (16 atoms, 48 k-points, 4×4×4 k-mesh for the field's response in a reduced basis, 128-point k-mesh for the sum of the electric susceptibility): 4.5 min on 16 vCPUs (AMD EPYC).", "pydefect, finite-size charge corrections, 25 runs: 1 to 3 s each on 4 vCPUs, summing to 53 s.", "Our DFT code, r²SCAN single point, 6 runs (64 atoms, 1 k-point): from 17 s to 35 s (both of those: spin-polarised, charged cell) on 16 vCPUs (Intel Xeon), summing to 2.2 min.", "Its runs, timed or not, include those on the perfect crystal, and any on an element, but not those behind its hull of competing phases."]}}